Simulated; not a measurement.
{"material": "amorphous SiO₂/largely crystalline HfO₂ with an oxide layer of 50% P and 50% Tc", "family": "dipole layers between amorphous silica and largely crystalline hafnia", "design": {"dopant": "P", "codopant": "Tc", "share": 50}, "added_cations_1e14_per_cm2": {"P": 3.63, "Tc": 3.63}, "method": "Learned potentials made this structure. NEP89 quenched the two films, and PET-MAD relaxed them, and then, with every mass set to 25 u, melted the middle of the stack at 5000 K, held it at 3200 K for 4.5 ps, cooled it to 1400 K in 9 ps and then to 100 K, and relaxed it. r²SCAN at 500 eV (PAW, Γ point, dipole correction) then relaxed it for up to 12 steps, towards 0.12 eV/Å. Atoms tagged 0 stayed where the potentials put them, and those tagged 2 moved as one body. The undoped stacks' and crystalline oxides' values were calculated beforehand in the DFT code, with the same PAW files. A threshold shift is the vacuum step of a blank, which is the same stack with a layer of HfO₂, less this stack's. In trials with P alone, no chain of bonds joined the silica to the hafnia in 3 of 16 cells. The shift of such a cell is that of two separate faces with the oxide between them, and not of a bonded gate stack. In trials with Tc alone, no chain of bonds joined the silica to the hafnia in 8 of 11 cells. The shift of such a cell is that of two separate faces with the oxide between them, and not of a bonded gate stack.", "check_against_measurements": "This method missed its check: for six elements, differences between mean shifts were 0.32 V off, where 0.25 was allowed and predicting no change gives 0.44. That supports a large change's direction, and not its size. The other quantities are unchecked. No measured shift was compared for P. No measured shift was compared for Tc.", "limits": "There is no silicon channel, gate metal or fixed charge, and the layer was put at the interface by hand. The potentials have no explicit long-range electrostatics. PET-MAD's energies favour large dipoles more than r²SCAN's do, so it probably exaggerates differences between layers. The slab's free faces can set its gap. The melt's height is fixed by an assumed volume for each oxide, which the added thickness mostly repeats.", "note": "This is one small glass. Its step scatters from glass to glass by 0.6 to 1.2 V, depending on the layer, so only the mean of many is a prediction. A state's shares are as the DFT code divides it among the atoms, and another division would give other shares.", "zero_of_the_shifts": "The blank only adds HfO₂ to HfO₂, which should shift nothing, yet its vacuum step lies 0.26 ± 0.05 V from that of the stack with no layer, for an unknown cause. So the zero of these shifts is unsure by about that much, and those from the blank were mostly more negative than the measured ones.", "left_out_of_the_mean_because": "the gap was under 0.2 eV", "r2SCAN": {"vacuum_step_hafnia_less_silica_eV": 0.089, "slab_gap_eV": 0.136, "highest_filled_state_shares": {"O": 0.94, "Si": 0.0, "Hf": 0.02, "P": 0.04, "Tc": 0.0}, "lowest_empty_state_shares": {"O": 0.51, "Si": 0.01, "Hf": 0.0, "P": 0.01, "Tc": 0.48}, "threshold_shift_V": -1.918, "largest_force_left_eV_per_angstrom": 0.13, "dopants": {"P": {"effective_coordination_number": 3.82, "oxygen_bond_angstrom": 1.532, "share_of_its_oxygens_on_Si": 0.0, "share_of_its_oxygens_on_Hf": 0.67}, "Tc": {"effective_coordination_number": 3.88, "oxygen_bond_angstrom": 1.721, "share_of_its_oxygens_on_Si": 0.18, "share_of_its_oxygens_on_Hf": 0.24}}, "Si_O_Si_bridges": 46, "oxygens_on_one_Si": 4, "O_O_bonds": 0}, "structure_from_the_learned_potentials": {"cell_angstrom": [10.5, 10.5, 31.0], "elements": "O O Si O O Si O O O O Si Si O Si O O Si Si Si O Si O O O Si Si O O O O Si Si O O O O Si O O O O O Si O Si Si O Si O O O O Si O O O O O O O O Si O Si Si Si O O Si O O O O O Hf O O O O O O Hf Hf Hf Hf O Hf Hf O O O O O O O Hf O Hf O O O O O O Hf O Hf Hf O O Hf O Hf O O O O O Hf Hf Hf O O Hf O O O Hf O O O Hf Hf O O Hf O O O O Hf Hf O O O O O O P O O O O P O O O P O Tc O O O Tc O O P O O O Tc O Tc O O O", "tags": "10011100110111100111001010010100011010000001010000110001011001111111010121122121211112211111222221211221122211222122111111112222111221221211222211111111111111111111111111111111", "positions_angstrom": [[7.389, 6.084, 10.658], [4.109, 6.675, 7.29], [1.584, 4.051, 7.813], [8.99, 9.513, 11.99], [5.333, 5.034, 11.603], [2.188, 3.144, 10.413], [2.352, 7.379, 5.536], [8.678, 5.124, 7.43], [3.75, 3.408, 10.676], [9.138, 3.375, 9.517], [1.629, 8.667, 6.257], [8.436, 5.804, 11.851], [0.872, 8.367, 12.484], [1.701, 8.583, 9.487], [6.477, 10.431, 12.005], [1.655, 8.47, 7.883], [7.398, 9.168, 8.346], [2.077, 7.318, 12.092], [7.9, 10.463, 11.243], [1.426, 3.289, 11.849], [3.836, 0.393, 6.115], [2.869, 3.189, 7.345], [3.312, 8.022, 12.888], [0.127, 3.354, 7.649], [1.909, 4.277, 13.094], [7.943, 5.652, 6.066], [7.91, 9.407, 5.246], [0.171, 8.85, 10.026], [6.96, 10.434, 7.426], [2.235, 7.36, 10.455], [5.672, 6.67, 7.709], [6.789, 10.482, 5.805], [5.194, 10.15, 5.565], [2.775, 9.75, 9.716], [5.214, 6.657, 14.266], [5.534, 3.272, 6.471], [10.093, 8.442, 11.498], [0.074, 8.82, 5.769], [6.182, 8.06, 8.405], [6.534, 6.389, 6.378], [7.602, 4.289, 5.194], [2.514, 9.981, 5.863], [3.943, 3.288, 6.115], [4.69, 0.822, 10.293], [9.007, 8.393, 5.972], [5.102, 0.783, 11.869], [3.984, 0.674, 7.72], [2.973, 6.073, 6.284], [8.116, 2.613, 7.096], [3.692, 1.853, 5.361], [2.214, 1.705, 9.645], [1.675, 4.292, 9.413], [9.042, 3.619, 7.944], [3.614, 4.779, 5.461], [7.008, 1.477, 5.161], [3.519, 4.0, 13.27], [8.846, 6.849, 5.419], [1.783, 5.821, 12.569], [8.371, 1.528, 11.223], [8.65, 8.45, 7.57], [5.913, 5.393, 8.678], [3.427, 0.654, 9.279], [6.756, 3.469, 10.25], [8.239, 3.074, 10.796], [4.529, 3.677, 12.056], [6.24, 5.016, 10.23], [9.573, 6.888, 11.562], [8.724, 4.197, 11.905], [7.038, 2.917, 5.93], [7.751, 9.781, 9.781], [1.665, 5.462, 7.035], [5.357, 2.315, 12.395], [0.604, 6.018, 25.833], [1.169, 1.463, 20.79], [3.126, 4.348, 21.633], [8.244, 7.759, 23.824], [5.523, 0.764, 24.019], [8.461, 8.769, 17.379], [8.288, 2.508, 25.779], [4.236, 9.495, 22.173], [0.598, 2.518, 25.838], [5.561, 9.644, 20.592], [2.831, 7.865, 21.781], [0.446, 5.882, 20.517], [5.78, 5.72, 20.297], [0.596, 9.521, 25.839], [6.996, 4.259, 25.406], [8.036, 7.89, 21.664], [9.452, 9.455, 22.21], [3.204, 0.491, 17.552], [4.584, 6.414, 18.622], [7.125, 5.964, 21.85], [8.244, 4.257, 23.821], [8.288, 9.504, 25.785], [5.523, 4.264, 24.016], [1.746, 7.769, 25.41], [0.273, 0.766, 24.022], [2.689, 0.674, 21.682], [2.994, 7.775, 23.823], [3.72, 2.481, 22.213], [9.586, 6.04, 22.111], [8.244, 0.756, 23.826], [5.523, 7.767, 24.018], [9.156, 2.484, 22.224], [6.967, 2.257, 19.128], [0.271, 7.769, 24.023], [4.408, 2.515, 24.305], [6.994, 7.76, 25.409], [3.88, 0.546, 20.043], [6.9, 3.855, 20.386], [1.744, 0.769, 25.413], [8.293, 6.003, 25.779], [9.659, 2.513, 24.308], [6.569, 1.014, 20.691], [5.847, 2.512, 25.833], [3.039, 9.52, 25.784], [4.369, 4.358, 20.189], [8.884, 1.716, 19.776], [8.356, 4.34, 21.693], [0.187, 2.675, 19.624], [0.298, 4.32, 16.265], [0.67, 3.168, 17.75], [0.477, 8.142, 17.268], [8.377, 0.585, 21.627], [2.995, 4.267, 23.82], [3.044, 6.019, 25.774], [3.042, 2.522, 25.782], [9.661, 6.013, 24.307], [4.323, 6.115, 22.063], [9.58, 4.41, 20.057], [9.24, 5.482, 17.067], [9.657, 9.516, 24.311], [6.993, 0.759, 25.411], [6.966, 9.541, 22.123], [5.851, 6.013, 25.83], [4.411, 6.016, 24.302], [1.739, 6.167, 21.98], [0.273, 4.264, 24.022], [6.337, 7.797, 20.423], [6.913, 5.692, 16.252], [1.749, 4.266, 25.408], [4.407, 9.516, 24.309], [5.846, 9.512, 25.837], [2.994, 0.773, 23.827], [5.111, 1.992, 18.399], [9.821, 7.512, 19.801], [1.694, 9.396, 21.754], [1.465, 6.005, 16.475], [3.365, 7.256, 18.82], [7.854, 6.101, 13.375], [4.318, 9.519, 15.251], [8.346, 9.56, 19.922], [9.254, 3.077, 15.575], [7.811, 5.219, 17.542], [1.905, 0.043, 14.402], [7.508, 3.741, 17.654], [5.448, 10.051, 18.542], [1.638, 7.537, 16.557], [2.022, 8.073, 15.185], [9.484, 8.972, 18.68], [7.231, 8.271, 15.039], [7.67, 1.223, 17.292], [6.47, 2.733, 15.203], [3.138, 9.477, 14.088], [2.084, 6.619, 19.378], [8.149, 0.708, 14.643], [4.328, 0.646, 18.48], [1.117, 4.034, 14.45], [3.694, 8.337, 19.88], [7.332, 6.01, 18.714], [6.803, 6.699, 14.737], [3.969, 0.069, 12.777], [7.872, 1.963, 15.72], [2.982, 7.842, 17.415], [1.483, 4.089, 20.482], [10.454, 10.335, 18.54]]}, "structure_after_r2SCAN": {"cell_angstrom": [10.5, 10.5, 31.0], "elements": "O O Si O O Si O O O O Si Si O Si O O Si Si Si O Si O O O Si Si O O O O Si Si O O O O Si O O O O O Si O Si Si O Si O O O O Si O O O O O O O O Si O Si Si Si O O Si O O O O O Hf O O O O O O Hf Hf Hf Hf O Hf Hf O O O O O O O Hf O Hf O O O O O O Hf O Hf Hf O O Hf O Hf O O O O O Hf Hf Hf O O Hf O O O Hf O O O Hf Hf O O Hf O O O O Hf Hf O O O O O O P O O O O P O O O P O Tc O O O Tc O O P O O O Tc O Tc O O O", "tags": "10011100110111100111001010010100011010000001010000110001011001111111010121122121211112211111222221211221122211222122111111112222111221221211222211111111111111111111111111111111", "positions_angstrom": [[7.573, 6.058, 10.528], [4.109, 6.675, 7.29], [1.584, 4.051, 7.813], [9.063, 9.49, 11.987], [5.514, 5.088, 11.582], [2.321, 3.214, 10.405], [2.352, 7.379, 5.536], [8.678, 5.124, 7.43], [3.889, 3.509, 10.622], [9.188, 3.392, 9.516], [1.629, 8.667, 6.257], [8.515, 5.792, 11.81], [1.014, 8.391, 12.458], [1.735, 8.6, 9.476], [6.54, 10.419, 11.982], [1.655, 8.47, 7.883], [7.398, 9.168, 8.346], [2.268, 7.4, 12.036], [7.973, 10.439, 11.238], [1.604, 3.373, 11.849], [3.836, 0.393, 6.115], [2.869, 3.189, 7.345], [3.541, 8.182, 12.681], [0.127, 3.354, 7.649], [2.15, 4.36, 13.058], [7.943, 5.652, 6.066], [7.91, 9.407, 5.246], [0.21, 8.821, 10.034], [6.96, 10.434, 7.426], [2.326, 7.382, 10.393], [5.672, 6.67, 7.709], [6.789, 10.482, 5.805], [5.194, 10.15, 5.565], [2.771, 9.798, 9.714], [5.252, 6.676, 14.479], [5.534, 3.272, 6.471], [10.191, 8.424, 11.527], [0.074, 8.82, 5.769], [6.182, 8.06, 8.405], [6.534, 6.389, 6.378], [7.602, 4.289, 5.194], [2.514, 9.981, 5.863], [3.943, 3.288, 6.115], [4.784, 0.831, 10.228], [9.007, 8.393, 5.972], [5.212, 0.83, 11.796], [3.984, 0.674, 7.72], [2.973, 6.073, 6.284], [8.116, 2.613, 7.096], [3.692, 1.853, 5.361], [2.316, 1.762, 9.676], [1.724, 4.317, 9.401], [9.042, 3.619, 7.944], [3.614, 4.779, 5.461], [7.008, 1.477, 5.161], [3.741, 4.038, 13.235], [8.846, 6.849, 5.419], [2.05, 5.902, 12.542], [8.436, 1.505, 11.174], [8.65, 8.45, 7.57], [5.913, 5.393, 8.678], [3.473, 0.673, 9.281], [6.831, 3.468, 10.192], [8.293, 3.058, 10.79], [4.708, 3.724, 12.0], [6.36, 5.028, 10.184], [9.683, 6.867, 11.65], [8.757, 4.18, 11.915], [7.038, 2.917, 5.93], [7.79, 9.752, 9.78], [1.665, 5.462, 7.035], [5.532, 2.353, 12.292], [1.145, 6.341, 25.598], [1.625, 1.691, 20.593], [3.59, 4.652, 21.412], [8.785, 8.082, 23.589], [6.064, 1.086, 23.784], [8.859, 8.918, 17.09], [8.829, 2.83, 25.543], [4.739, 9.824, 21.921], [1.139, 2.841, 25.603], [6.055, 9.967, 20.356], [3.319, 8.215, 21.578], [0.926, 6.17, 20.269], [6.2, 6.046, 20.162], [1.138, 9.843, 25.604], [7.537, 4.581, 25.17], [8.484, 8.208, 21.501], [9.933, 9.764, 21.928], [3.734, 0.749, 17.249], [5.1, 6.718, 18.37], [7.61, 6.285, 21.666], [8.785, 4.579, 23.585], [8.829, 9.827, 25.549], [6.064, 4.586, 23.78], [2.287, 8.092, 25.175], [0.814, 1.089, 23.787], [3.198, 0.988, 21.464], [3.535, 8.098, 23.588], [4.215, 2.796, 21.95], [10.089, 6.37, 21.861], [8.785, 1.078, 23.591], [6.064, 8.089, 23.782], [9.717, 2.817, 21.931], [7.358, 2.575, 18.984], [0.812, 8.091, 23.788], [4.949, 2.837, 24.07], [7.535, 8.082, 25.174], [4.314, 0.788, 19.77], [7.331, 4.16, 20.239], [2.285, 1.091, 25.178], [8.834, 6.326, 25.544], [10.2, 2.836, 24.072], [7.009, 1.342, 20.538], [6.388, 2.835, 25.598], [3.58, 9.843, 25.548], [4.787, 4.691, 19.935], [9.28, 1.975, 19.531], [8.838, 4.68, 21.478], [0.585, 2.937, 19.55], [0.673, 4.489, 16.215], [1.061, 3.326, 17.653], [0.888, 8.379, 16.915], [8.857, 0.9, 21.418], [3.536, 4.589, 23.584], [3.586, 6.341, 25.539], [3.583, 2.844, 25.546], [10.202, 6.335, 24.072], [4.836, 6.412, 21.84], [10.006, 4.745, 19.8], [9.697, 5.764, 16.963], [10.198, 9.838, 24.075], [7.534, 1.081, 25.175], [7.448, 9.868, 21.91], [6.392, 6.335, 25.594], [4.952, 6.338, 24.066], [2.249, 6.519, 21.686], [0.814, 4.586, 23.786], [6.761, 8.107, 20.259], [7.381, 6.09, 16.175], [2.29, 4.589, 25.173], [4.948, 9.839, 24.073], [6.387, 9.834, 25.601], [3.535, 1.095, 23.591], [5.525, 2.313, 18.207], [10.38, 7.825, 19.459], [2.186, 9.725, 21.605], [1.892, 6.132, 16.345], [3.815, 7.459, 18.565], [7.771, 6.148, 13.262], [4.645, 9.603, 15.075], [8.717, 9.835, 19.631], [9.538, 3.432, 15.42], [8.293, 5.545, 17.493], [2.193, 0.088, 14.578], [7.887, 4.1, 17.535], [5.96, 10.381, 18.309], [2.05, 7.654, 16.363], [2.454, 8.049, 14.916], [9.846, 9.227, 18.408], [7.206, 8.481, 14.703], [7.967, 1.586, 17.009], [6.758, 3.258, 15.032], [3.367, 9.554, 14.028], [2.557, 6.72, 19.021], [8.34, 1.176, 14.308], [4.8, 0.933, 18.234], [1.389, 4.113, 14.408], [4.057, 8.575, 19.607], [7.841, 6.382, 18.627], [6.887, 6.859, 14.664], [4.01, 0.238, 12.703], [8.125, 2.37, 15.471], [3.406, 8.033, 17.139], [1.884, 4.349, 20.374], [10.819, 10.567, 18.169]]}, "run_times": ["melt and quench of 2 cells with the learned potential PET-MAD, 64 runs (176 atoms): 3,109 to 8,227 s each on 4 vCPUs (AMD EPYC, Intel Xeon).", "r²SCAN relaxation, 126 runs (176 atoms): 161 to 2,006 s each on 16 vCPUs (AMD EPYC, Intel Xeon).", "HSE06 single point, 3 runs (176 atoms): 823 to 1,023 s each on 16 vCPUs (AMD EPYC)."]}